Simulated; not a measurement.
{"formula": "La5BiSb4", "space_group": "Immm", "property": "optical response and colour of a metal", "method": {"name": "r²SCAN+rVV10", "program": "dft", "known_error": "In our tests on 21 metals, its reflectance near 633 nm missed the measured one by 4 percentage points in the median, but by 19 to 28 in copper, TiN and AuAl₂, and in an earlier test by 38 in VN."}, "notes": ["The spectrum is that of independent particles, without local fields or spin–orbit coupling. The free electrons' damping isn't calculated, but taken as 0.1 eV. The transitions between bands are smeared by 0.1 eV, and their lifetimes, which would smooth peaks and dips, are left out.", "A reflectance is a flat surface's at normal incidence, and the colour is that of its mirror reflection in daylight. They and ε are means over polarisations. The film is free-standing and has that mean ε, and the sunlight is AM1.5G. The sphere is far smaller than the wavelength, and a value for a range is a mean over photon energy. The dip is the lowest clear local minimum from 390 to 750 nm, and its place is only rough.", "r²SCAN+rVV10 misplaces the f levels of La, so the transitions from or to them are unreliable."], "caution": "Some of these results are doubtful; see the notes after them.", "structure": {"cell": {"a": 4.631, "b": 6.549, "c": 23.159}, "sites": [["La", "2a", 0, 0, 0], ["La", "4i", 0, 0, 0.1997], ["La", "4i", 0, 0, 0.3982], ["Bi", "2d", 0.5, 0, 0.5], ["Sb", "4j", 0.5, 0, 0.1], ["Sb", "4j", 0.5, 0, 0.2993]], "relaxed_in": "r²SCAN+rVV10", "starting_structure": "a calculated one from the Alexandria database"}, "values": {"unscreened_plasma_energy_of_free_electrons_eV": null, "polarisation_of_plasmon_and_onset": "none, as they are those of the mean ε", "lowest_plasmon_eV": null, "interband_onset_eV": null, "reflectance_percent": {"450 nm": 38, "550 nm": 37, "633 nm": 35, "650 nm": 35}, "permittivity_at_633_nm": {"ε1": 9.3, "ε2": 9.2}, "dip_in_reflectance": {"wavelength_nm": 650, "reflectance_percent": 35}, "interband_ε2": {"0.5 eV": 6.2, "0.75 eV": 12, "1 eV": 11, "1.25 eV": 12, "1.5 eV": 11, "2 eV": 9.2, "3 eV": 11, "5 eV": 10}, "colour_CIELAB": {"L*": 67, "a*": -1, "b*": -1, "C*": 1}, "sunlight_absorbed_by_an_opaque_piece_percent": 61, "daylight_through_a_10_nm_film_percent": 38, "width_of_hyperbolic_range_eV": 0.0, "absorption_of_a_small_sphere_in_water_um2_per_um3": {"400 to 700 nm": 11, "700 to 1350 nm": 4.8}, "mean_interband_ε2_from_800_to_2500_nm": 11}, "ground_state": {"method": "r²SCAN+rVV10", "program": "dft", "energy_above_hull_meV_per_atom": 1, "magnetic_order": "none"}, "notes_on_the_results": {"notes": ["In this method it is a semimetal, whose few free carriers depend on how the Fermi level is smeared. Their plasma energy comes out about 1.0 eV, which is too rough to count as a value, and the plasmon gets none either.", "Up to 8 eV, the mean ε₂ of the transitions between bands has local peaks of 12 at 1.3 eV, 13 at 3.5 eV and 11 at 4.9 eV. It is already over 1 at 0.3 eV, the lowest energy that is looked at, so no onset is given.", "Between 0.5 and 5 eV, a small sphere of it in water absorbs with its most prominent peak at 4.16 eV, where its cross-section for each volume is 44 μm² per μm³ and ε is 0.57 + 8.0i. The sphere's plasmon needs ε₁ near −3.5 and a small ε₂.", "The remaining notes are on the crystal's structure and ground state.", "Spin–orbit coupling takes the ground state's density of states at the Fermi level from 0.08 to 0.11 per eV per atom."]}, "run_times": {"this_property": ["r²SCAN+rVV10 single point with independent-particle optics (10 atoms, 240 k-points, 120-point k-mesh for the optics, 219 bands, k·p interpolation between the k-points): 63 s on 16 vCPUs (AMD EPYC)."]}}